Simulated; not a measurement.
{"formula": "La6Co2In", "space_group": "Immm", "property": "orbital make-up of the electronic states", "method": {"name": "r²SCAN, with Löwdin's projections of the states", "program": "our DFT code", "known_error": "In our tests on 61 crystals, our DFT code and VASP agreed within 0.05 eV on a centre and 1 point on a share nine times in ten, but another choice of orbitals often changes a share by 10 to 60% of itself, and typically moves a centre by 0.1 eV, or by 0.3 for an early metal's d and 0.7 for a metal's p."}, "notes": ["Our DFT code projects the states on free atoms' orbitals, made orthogonal by Löwdin's method, and our own script averages over energy, so counts and shares are approximate.", "A shell's centre is the mean energy of the middle 80% of its filled states, over all its element's atoms, and its marks are the means around their 10% and 90% points. Its count includes its share of the bonds, so a formally empty shell has one too.", "Energies are from the Fermi level, and states are counted down to −12 eV, or −17 for La 5d, In 5s and In 5p. A shell may have gaps between its marks, so its centre is a mean and needn't be a level. Weight in a distant band can pull a mark far out, and the centre too.", "Densities of states are of both spins, and are converged to about 5%, except beside narrow peaks and in dips. Those at the Fermi level are averaged over about 0.1 eV, so beside a steep edge they take in its tail.", "The rest of the states lies in shells that aren't named, such as most elements' outer s, or in no orbital, as between the atoms. Most metals' empty p shells aren't projected on, so their neighbours' counts and shares take in part of that weight.", "The d shell of La is wide enough to take in part of the neighbours' states, so its weight in the filled states and at the Fermi level can be too high.", "The f shell of La is empty in the free atom, so its count is mixed in from other states, and its weight in the filled states and at the Fermi level depends much on the projection.", "These states are calculated without spin–orbit coupling, which would split In 5p.", "The remaining notes are on the crystal's structure and ground state.", "r²SCAN puts the magnetic metals Cr, Fe and Co too low in energy beside many of their compounds, so one that has been made can seem unstable, most of all where that element is among its competing phases."], "structure": {"cell": {"a": 9.43, "b": 10.497, "c": 10.605}, "sites": [["La", "8l", 0, 0.2937, 0.2221], ["La", "8m", 0.1845, 0, 0.1681], ["La", "8n", 0.3025, 0.3282, 0], ["Co", "4g", 0, 0.2238, 0], ["Co", "4i", 0, 0, 0.3485], ["In", "2b", 0, 0.5, 0.5], ["In", "2d", 0.5, 0, 0.5]], "relaxed_in": "r²SCAN", "starting_structure": "a calculated one from the Alexandria database"}, "values": {"filled_shells": {"La 5d": {"electrons_per_atom": 2.3, "centre_eV": -1.37, "lower_mark_eV": -3.0, "upper_mark_eV": -0.2}, "La 4f": {"electrons_per_atom": 0.2, "centre_eV": -1.16, "lower_mark_eV": -2.1, "upper_mark_eV": -0.2}, "Co 3d": {"electrons_per_atom": 7.9, "centre_eV": -1.54, "lower_mark_eV": -2.1, "upper_mark_eV": -0.7}, "In 5s": {"electrons_per_atom": 1.2, "centre_eV": -5.41, "lower_mark_eV": -5.7, "upper_mark_eV": -3.5}, "In 5p": {"electrons_per_atom": 2.1, "centre_eV": -1.38, "lower_mark_eV": -2.7, "upper_mark_eV": -0.3}}, "states_at_the_fermi_level_per_eV_per_atom": 1.03, "mean_states_per_eV_per_atom_in_ranges_from_the_fermi_level": {"−1.5 to 0 eV": 1.29, "−0.3 to 0 eV": 1.06, "0 to 0.3 eV": 0.64, "0 to 1.5 eV": 1.21}, "shares_at_the_fermi_level_percent": {"La 5d": 60, "Co 3d": 14, "In 5p": 7, "La 4f": 6, "In 5s": 1, "the rest": 14}, "states_at_the_fermi_level_per_eV_per_atom_of_its_element": {"La 5d": 0.92, "La 4f": 0.092, "Co 3d": 0.63, "In 5s": 0.053, "In 5p": 0.62}}, "ground_state": {"method": "r²SCAN", "program": "our DFT code", "energy_above_hull_meV_per_atom": 43, "magnetic_order": "none"}, "notes_on_the_results": {"notes": ["Within 1.5 eV of the Fermi level the density of states, per eV and atom and averaged over about 0.1 eV, is highest (2.52) at the lower end of that range. Within 1.5 eV of the Fermi level it is lowest (0.55) at +0.20 eV."]}, "run_times": {"this_property": ["Our DFT code, r²SCAN single point with density of states (18 atoms, 5×5×5 k-mesh, 10×10×10 k-mesh for the density of states): 3.2 min on 16 vCPUs (Intel Xeon)."]}}